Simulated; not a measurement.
{"formula": "CuGa3As2Te2", "space_group": "P-4m2", "property": "self-trapping of a carrier as a small polaron", "of": {"carrier": "electron"}, "method": {"name": "r²SCAN+rVV10 supercell at one k-point, searched from several distortions in PBEsol, with the carrier's self-interaction avoided by taking its energy from an orbital of the distorted, neutral cell and its forces from a run with a twentieth of it", "program": "VASP 6.6.1, with our DFT code for the permittivities", "known_error": "In 34 cases in oxides and halides, of which only three were free holes, it agreed with measurement on whether a carrier traps itself."}, "notes": ["A starting distortion around a single atom was calculated for Ga, and for no other element.", "Only a few of the crystal's bonds and sites were distorted, so a trap elsewhere isn't ruled out.", "The values leave out spin–orbit coupling.", "The remaining notes are on the crystal's structure and ground state.", "r²SCAN+rVV10 puts Cu's and Ag's filled d levels too high, so such a compound's gap is typically 0.6 to 1.1 eV too narrow, and can close.", "With spin–orbit coupling a gap in r²SCAN+rVV10 is usually too narrow, so it needn't be nearer the real one than the gap without."], "values": {"trapping_energy_eV": 0.0}, "structure": {"cell": {"a": 4.098, "c": 11.733}, "sites": [["Cu", "1a", 0, 0, 0], ["Ga", "1d", 0, 0, 0.5], ["Ga", "2f", 0.5, 0.5, 0.2653], ["As", "2g", 0, 0.5, 0.3822], ["Te", "2g", 0, 0.5, 0.8742]], "relaxed_in": "r²SCAN+rVV10", "starting_structure": "a calculated one, made by putting other elements into a structure from the Materials Project or the Crystallography Open Database and relaxing it with the learned potential PET-OMat"}, "ground_state": {"method": "r²SCAN+rVV10", "program": "our DFT code", "energy_above_hull_meV_per_atom": 16, "magnetic_order": "none"}, "notes_on_the_results": {"notes": ["The supercell has 64 atoms, and its images lie 11.6 Å apart. In that cell, at one mean-value k-point, away from Γ, VASP relaxed three starting distortions with PBEsol, in which none bound the electron, and then the likeliest of them with r²SCAN+rVV10. In r²SCAN+rVV10, at that k-point, the undistorted cell's lowest empty orbital is 55% on Ga, 24% on As, 15% on Te and 6% on Cu, counting only what lies within spheres about the atoms, which would miss much of it if it is s-like.", "No self-trapped electron was found. From the likeliest starting structure it spread too far to count as localised in both functionals, even when the forces that it exerts on the atoms were artificially increased. So the trapping energy is given as 0. A large polaron, wider than the cell, isn't ruled out."]}, "run_times": {"this_property": ["Our DFT code, r²SCAN single point, 2 runs (8 atoms): 11 s (50 k-points) and 14 s (196 k-points) on 4 vCPUs (AMD EPYC).", "Our DFT code, r²SCAN single point with band energies, 2 runs (8 atoms, 128 k-points): 13 s (bands at 10 k-points) and 30 s (bands at 85 k-points) on 4 vCPUs (AMD EPYC).", "Our DFT code, r²SCAN DFPT permittivity and Born charges with their ground state (8 atoms, 50 k-points): 6.3 min on 4 vCPUs (AMD EPYC).", "Our DFT code, r²SCAN DFPT Γ-point phonons with their ground state (8 atoms, 50 k-points): 22 min on 4 vCPUs (AMD EPYC)."]}}